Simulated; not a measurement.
{"formula": "Sr2Zn3F10", "space_group": "C2/m", "property": "refractive index and optical absorption", "method": {"name": "r²SCAN by independent particles, moved to HSE06's gap, without excitons, local fields, phonons or spin–orbit coupling", "program": "dft", "known_error": "In our tests on 54 crystals with direct gaps over 1.2 eV, it missed the refractive index measured below the gap by 3% on average, while Abbe numbers were about a quarter too high, and absorption near the edge was often only half the measured."}, "notes": ["The onsets rest on HSE06's gap, which is too narrow in such halides, and leave out excitons, which lower a real edge and so take back part of that error. In our tests on five, that gap lay from 1.5 eV under the measured edge of absorption to 0.3 above it.", "The remaining notes are on the crystal's structure and ground state.", "The gap of a halide in r²SCAN is typically 25 to 35% too narrow, by our tests."], "structure": {"cell": {"a": 18.15, "b": 5.91, "c": 7.525, "beta": 110.53}, "sites": [["Sr", "4i", 0.1151, 0, 0.7112], ["Sr", "4i", 0.2223, 0, 0.3217], ["Zn", "4g", 0, 0.2377, 0], ["Zn", "4i", 0.3234, 0, 0.9709], ["Zn", "4i", 0.4246, 0, 0.545], ["F", "4e", 0.25, 0.25, 0], ["F", "4h", 0, 0.2632, 0.5], ["F", "4i", 0.0082, 0, 0.1955], ["F", "4i", 0.2584, 0, 0.7018], ["F", "4i", 0.3645, 0, 0.2544], ["F", "4i", 0.4844, 0, 0.8187], ["F", "8j", 0.1158, 0.2255, 0.0454], ["F", "8j", 0.152, 0.2533, 0.4735]], "relaxed_in": "r²SCAN", "starting_structure": "a calculated one from the Alexandria database"}, "values": {"refractive_index_at_long_wavelengths": 1.5, "electronic_permittivity": 2.26, "refractive_index_at_589_nm": 1.51, "birefringence_at_long_wavelengths": 0.007, "birefringence_at_589_nm": 0.007, "abbe_number": 97, "onset_of_direct_absorption_at_1_per_μm_eV": 7.94, "onset_above_band_gap_eV": 1.14, "onset_of_direct_absorption_at_10_per_μm_eV": 8.68, "direct_absorption_at_589_nm_per_μm": 0, "efficiency_of_an_ideal_solar_cell_0.5_μm_thick_by_direct_absorption_percent": 0.0}, "ground_state": {"method": "r²SCAN", "program": "dft", "energy_above_hull_meV_per_atom": 36, "magnetic_order": "none"}, "notes_on_the_results": {"notes": ["Every transition is moved up by 1.73 eV, which makes the least direct gap 6.83 eV, as in HSE06. The band gap in HSE06 is 6.80 eV, and without phonons nothing is absorbed between the two.", "The transition across r²SCAN's least direct gap, at Γ, is weak: its Kane energy 2|p|²/m is 0.03 eV, as a mean over polarisations. That is summed over the 2 transitions within about 0.03 eV of the lowest. The first transition at that point whose mean Kane energy is 1 eV or more lies 1.49 eV higher.", "Direct absorption that is under 1 per μm, but can still matter in a thick piece, begins at the least direct gap of 6.83 eV.", "Some polarisation reaches 1 per μm at 7.76 eV, and at 8.06 eV all of them do, a spread of 0.30 eV. The first polarisation lies along b and the last at 31° from c, 90° apart.", "Up to 14 eV, the mean ε₂, smoothed by 0.1 eV, has a peak of 2.0 at 12.2 eV."]}, "run_times": {"this_property": ["HSE06 single point with band energies (30 atoms, 16 k-points, bands at 4 k-points): 23 s on 16 vCPUs (AMD EPYC).", "r²SCAN single point with independent-particle optics (30 atoms, 48 k-points, 230 bands, k·p interpolation between the k-points): 40 s on 16 vCPUs (AMD EPYC).", "r²SCAN single point with independent-particle optics (30 atoms, 48 k-points, 1 k-point for the optics, 74 empty bands): 20 s on 16 vCPUs (AMD EPYC).", "Together these used 22 vCPU-minutes."]}}